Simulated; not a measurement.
{"formula": "NiSbAsO6", "space_group": "P-31c", "property": "relaxed structure and formation energy", "method": {"name": "r²SCAN+U (U = 2.4 eV on Ni)", "program": "dft", "known_error": "On oxides and halides with a U in our tests, it missed measured formation enthalpies by 0.03 eV per atom and volumes by 1% on average. Its competing phases and elements may have used any of our builds. Put on one zero, their energies agreed within 0.13 meV per atom in nine of ten, but about one magnetic run in fifty ended in another state."}, "notes": ["A learned potential took the relaxation's first steps, and DFT finished it. No distortion of lower symmetry was looked for, except any that an order of spins or orbitals brings, so the crystal may be unstable against one.", "The values with spin–orbit coupling rest on a further run, with no atom moved and the spins started along c. All the others leave it out.", "The hull is built from a list of measured and predicted phases of these elements, in the same method. Most of those were relaxed by a learned potential and then loosely by DFT, which in a few left the potential's cell as it was.", "The energies of the metals with a U, and of O₂, F₂ and Cl₂, each have a shift that is fitted to measured formation enthalpies.", "Our list of phases has no other structure of this formula, so none was compared.", "In our tests on oxides of divalent Mn or Ni, the gap in r²SCAN with a U was mostly too narrow, by up to 1.8 eV.", "r²SCAN+U can choose the wrong magnetic order, or give one to a crystal that really has none."], "values": {"formation_energy_eV_per_atom": -1.454, "energy_above_hull_meV_per_atom": 63, "band_gap_eV": 2.83, "gap_is_direct": false, "least_direct_gap_eV": 3.18, "density_g_per_cm3": 6.13, "volume_Å3_per_atom": 10.57, "magnetic_order": "antiferromagnetic", "kind_of_order_is_decided_in_this_method": true, "net_moment_μB_per_formula_unit": 0.0, "formation_energy_with_spin_orbit_eV_per_atom": -1.449, "band_gap_with_spin_orbit_eV": 2.83, "dimensions_of_bonding": 3, "is_polar": false, "nearest_neighbours_Å": {"As–O": 1.84, "Sb–O": 1.98, "Ni–O": 2.13}, "neighbours": {"Ni": "6 O at 2.13 Å [NiO₆ octahedron]", "Sb": "6 O at 1.98 Å [SbO₆ octahedron, angles 79 to 95°]", "As": "6 O at 1.84 Å [AsO₆ octahedron]", "O": "1 As at 1.84 Å, 1 Sb at 1.98 Å and 1 Ni at 2.13 Å"}, "shortest_distances_of_other_pairs_Å": {"Ni–Sb": 3.63}, "lowest_mixture_of_other_formulas": [{"formula": "NiAs2O6", "space_group": "P-31m", "share_of_atoms": 0.5, "formation_energy_eV_per_atom": -1.414, "structure_is_from": "the Materials Project"}, {"formula": "NiSb2O6", "space_group": "P4_2/mnm", "share_of_atoms": 0.5, "formation_energy_eV_per_atom": -1.619, "structure_is_from": "the Materials Project"}], "energy_above_that_mixture_meV_per_atom": 63}, "structure": {"cell": {"a": 4.982, "c": 8.853}, "sites": [["Ni", "2b", 0, 0, 0], ["Sb", "2c", "1/3", "2/3", 0.25], ["As", "2d", "2/3", "1/3", 0.25], ["O", "12i", 0.0215, 0.3665, 0.6335]], "relaxed_in": "r²SCAN+U (U = 2.4 eV on Ni)", "before_relaxation": {"source": "a calculated one from the Alexandria database", "space_group": "P-31c", "cell": {"a": 5.045, "c": 9.001}, "sites": [["Ni", "2b", 0, 0, 0], ["Sb", "2c", "1/3", "2/3", 0.25], ["As", "2d", "2/3", "1/3", 0.25], ["O", "12i", 0.0206, 0.3661, 0.6332]]}}, "notes_on_the_results": {"notes": ["Through its 6 O, Ni shares corners with 6 Sb and 6 As. Through its 6 O, Sb shares edges with 3 As, and corners with 6 Ni. Through its 6 O, As shares edges with 3 Sb, and corners with 6 Ni.", "The formation energy is relative to Ni's fitted energy, rhombohedral Sb, black As (not its usual form) and O₂'s fitted energy.", "The relaxed crystal is itself among the listed phases, one from Alexandria.", "Occupations of the d shells' natural orbitals, out of 1 for each spin, with U = 2.4 eV on Ni: Ni, majority 1.00 × 3, 0.99 × 2 and minority 1.00 × 3, 0.11 × 2.", "The band gap is indirect, from a point near k = (0.67, −0.33, 0.27) to Γ. The least direct gap lies at Γ. Here k is in the reciprocal axes of the conventional cell."]}, "run_times": {"relaxation_and_ground_state": ["The learned potential PET-OMat, first guess at the structure, which DFT may not use (18 atoms): 15 s on 4 vCPUs (AMD EPYC).", "r²SCAN+U single point, 7 runs (18 atoms): from 7 s (75 k-points, light settings) to 14 s (96 k-points, spin-polarised, light settings) on 4 vCPUs (AMD EPYC), summing to 79 s.", "r²SCAN+U single point, 7 runs (spin-polarised): from 12 s (36 atoms, 50 k-points, light settings) to 32 s (72 atoms, 24 k-points, light settings) on 16 vCPUs (AMD EPYC), summing to 2.0 min.", "r²SCAN+U relaxation (18 atoms, 75 k-points, spin-polarised, 7 steps): 10 s on 16 vCPUs (AMD EPYC).", "r²SCAN+U single point with band energies, 2 runs (18 atoms, 320 k-points, spin-polarised): 14 s (bands at 13 k-points) and 21 s (bands at 101 k-points) on 16 vCPUs (AMD EPYC).", "r²SCAN+U single point with band energies (18 atoms, 48 k-points, bands at 13 k-points, spin-polarised): 15 s on 4 vCPUs (AMD EPYC).", "r²SCAN+U+SOC single point with band energies (18 atoms, 48 k-points, bands at 13 k-points): 16 s on 16 vCPUs (AMD EPYC).", "Together these used 56 vCPU-minutes."]}}